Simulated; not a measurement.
{"formula": "Ca2ZnMnO5", "space_group": "Cmc2_1", "property": "band gap and magnetic moments under pressure", "method": {"name": "r²SCAN+U (U = 1.7 eV on Mn), from cells of slightly less and more volume with the shape and atoms relaxed, at 0 K", "program": "dft", "known_error": "In our tests of r²SCAN on nine mostly stiff crystals without moments, the gap's dE/d ln V was on average 1.0 eV from the measured one and its dE/dP 7 meV per GPa, though a soft crystal's error per GPa can be many times that, and those tests say nothing of a magnet's slopes."}, "notes": ["The remaining notes are on the crystal's structure and ground state.", "In our tests on oxides, the gap in r²SCAN with a U missed measured ones by 0.5 eV on average, and was about as often too wide as too narrow.", "r²SCAN+U can choose the wrong magnetic order, or give one to a crystal that really has none."], "caution": "Some of these results are doubtful; see the notes after them.", "structure": {"cell": {"a": 3.092, "b": 13.151, "c": 10.286}, "sites": [["Ca", "4a", 0, 0.0853, 0], ["Ca", "4a", 0, 0.1344, 0.3587], ["Zn", "4a", 0, 0.4496, 0.2125], ["Mn", "4a", 0, 0.2263, 0.6311], ["O", "4a", 0, 0.0797, 0.6037], ["O", "4a", 0, 0.2637, 0.0067], ["O", "4a", 0, 0.2905, 0.2472], ["O", "4a", 0, 0.366, 0.6622], ["O", "4a", 0, 0.4978, 0.8813]], "relaxed_in": "r²SCAN+U (U = 1.7 eV on Mn)", "starting_structure": "a calculated one from the Alexandria database"}, "values": {"gap_slope_with_pressure_meV_per_GPa": -3.6, "gap_slope_with_log_volume_eV": 0.36, "least_direct_gap_slope_with_log_volume_eV": 0.43, "log_moment_slope_with_log_volume": 0.41, "hydrostatic_bulk_modulus_GPa": 99.1}, "ground_state": {"method": "r²SCAN+U", "program": "dft", "energy_above_hull_meV_per_atom": 85, "band_gap_eV": 1.07, "magnetic_order": "ferromagnetic", "kind_of_order_is_decided_in_this_method": false}, "notes_on_the_results": {"notes": ["With 2% less and more volume (steps of 0.02 in ln V), and the shape and atoms relaxed, in the same magnetic order, the pressure changes by +2.02 and −1.94 GPa, which is a bulk modulus of 99.1 GPa. Each 1% of volume changes a by 0.24%, b by 0.27% and c by 0.49%.", "The r²SCAN+U gap changes by −10 meV when squeezed and by +4 meV when stretched, so dE/d ln V is 0.36 eV and dE/dP is −3.6 meV per GPa. The two sides differ, so that slope is rough.", "The least direct gap changes by −11 meV when squeezed and by +7 meV when stretched, so its dE/d ln V is 0.43 eV and its dE/dP is −4.4 meV per GPa.", "The integral of the spin density's size, which is 0.40 μB per atom, changes by −0.80% when squeezed and by +0.84% when stretched, so d ln m/d ln V is 0.41. The net moment doesn't change.", "A slope of under 1 eV in the volume is within the method's error, so even its sign is unsure.", "The remaining notes are on the crystal's structure and ground state.", "The magnetic order is undecided, since the lowest states are too close to rank with confidence.", "The gap depends on the order: in r²SCAN+U and on the same k-points, another state, with opposed spins and no net moment, has a gap that is 0.06 eV wider."]}, "run_times": {"this_property": ["r²SCAN+U relaxation in a fixed cell, 8 runs (18 atoms, 180 k-points, spin-polarised): from 28 s (2 steps) to 59 s (5 steps) on 16 vCPUs (AMD EPYC), summing to 6.4 min.", "r²SCAN+U single point with band energies, 3 runs (18 atoms, 180 k-points, bands at 58 k-points, spin-polarised): 29 to 30 s each on 16 vCPUs (AMD EPYC), summing to 89 s.", "Together these used 2.1 vCPU-hours."]}}